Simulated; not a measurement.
{"material": "amorphous Zn₆₁Ga₂₃In₁₆ oxide", "family": "amorphous oxide semiconductors", "design": {"base": "Zn", "second": "In", "second_percent": 16, "third": "Ga", "third_percent": 23, "fourth": null, "fourth_percent": 0}, "nominal_atomic_percent": {"Ga": 10.48, "In": 7.29, "O": 54.44, "Zn": 27.79}, "method": "One cell of this glass, which learned potentials quenched from the melt and DFT then relaxed. One cell's values scatter about the glass's. Springs kept the hot anions from pairing. So fast a quench leaves more disorder than a real glass has, and the composition may really crystallise or unmix. VASP then calculated the cells in r²SCAN+rVV10 at one k-point, without spin. A cell counts as relaxed if no force is over 0.15 eV/Å. A learned potential proposes how the ions follow a strain or a field, and directions in which it slides are pinned. That can leave one cell's modulus a fifth too high. The moduli are Voigt's averages, an upper bound. Neighbours are counted within 1.32 times the cation's usual distance to its three nearest anions, and their means are over the cations. The mean bond length averages each kind of bond's median. The formation energy is from the elements' crystals and molecules, whose runs had their own cutoff and k-meshes, with no correction. The electrons' responses are plain r²SCAN's. The spectrum is of independent electrons on a finer mesh, with the empty bands raised by HSE06's shift. Tauc's line is fitted where α is 30,000 to 200,000 per cm, and no gap is given where it ends well below the cells' lowest transitions. The index is at 633 nm, from ε∞ in a finite field, with that spectrum's dispersion.", "check_against_measurements": {"summary": "Against measurements on dense films and bulk glasses of oxides and oxynitrides, this method's mean error, and its root-mean-square error in a change, were: density 1% low and 5% (45 cases); Young's modulus 18% low and 21% (29 cases); index 1% high and 3% (34 cases); dielectric constant κ 3% low and 37% (76 cases); Tauc gap 13% low and 23% (31 cases, and 1 with no value). Over amorphous materials of all sorts, they were 1% high and 2% for 50 bond lengths, and 1% high and 13% for 53 coordination numbers. No formation energy or thermal conductivity was compared.", "properties": {"density": {"bar": "met", "least_change_taken_as_resolved": "12%"}, "Young's modulus": {"bar": "missed, with an error in a change of 21% (23% among films), against a bar of 11% and 64% for predicting no change", "least_change_taken_as_resolved": "26%"}, "refractive index": {"bar": "missed, with an error in a change of 4.1% among films, against a bar of 3.5% and 19% for predicting no change", "least_change_taken_as_resolved": "7%"}, "dielectric constant κ": {"bar": "missed, with an error in a change of 37% (45% among films), against a bar of 15% and 90% for predicting no change", "least_change_taken_as_resolved": "57%"}, "mean bond length": {"bar": "missed, with an error in a change of 2.7% among films, against a bar of 2% and 22% for predicting no change", "least_change_taken_as_resolved": "4%"}, "mean coordination number": {"bar": "missed, with an error in a change of 13% (15% among films), against a bar of 10% and 69% for predicting no change", "least_change_taken_as_resolved": "17%"}}}, "atoms_in_the_cell": {"Ga": 11, "In": 7, "O": 55, "Zn": 28}, "density_g_per_cm3": 5.85, "youngs_modulus_gpa": 99.942, "mean_coordination": 4.478, "mean_bond_length_angstrom": 1.996, "formation_energy_ev_per_atom": -1.708, "bulk_modulus_gpa": 107.877, "shear_modulus_gpa": 37.137, "failures": [], "structure_from_the_learned_potential": {"cubic_cell_side_angstrom": 10.795, "positions_angstrom": {"Ga": [[9.947, 6.038, 8.001], [3.146, 4.946, 1.602], [4.704, 8.132, 8.906], [3.373, 2.75, 10.172], [3.192, 6.573, 5.604], [1.911, 1.466, 4.791], [6.269, 3.023, 6.435], [6.074, 1.887, 9.229], [6.982, 9.583, 5.066], [2.454, 7.879, 0.653], [8.341, 0.886, 7.31]], "In": [[4.002, 9.576, 6.303], [0.958, 8.1, 4.19], [9.911, 10.718, 3.978], [6.444, 6.346, 6.087], [8.209, 6.28, 2.809], [9.929, 8.862, 0.47], [1.4, 0.189, 1.635]], "O": [[9.101, 5.631, 9.615], [10.039, 6.853, 3.693], [3.22, 3.533, 8.498], [8.32, 10.366, 0.72], [5.337, 1.85, 7.517], [3.128, 7.291, 9.795], [1.445, 1.626, 8.422], [3.441, 6.737, 1.755], [7.626, 0.974, 9.031], [4.677, 1.463, 10.292], [1.022, 4.664, 9.892], [2.914, 8.329, 4.96], [2.701, 0.478, 6.208], [2.388, 3.09, 5.588], [8.076, 2.532, 6.515], [8.614, 6.223, 6.706], [7.513, 5.07, 4.514], [9.922, 2.418, 10.48], [0.18, 1.137, 5.262], [5.259, 10.146, 4.795], [4.651, 5.632, 4.975], [5.849, 6.725, 9.923], [7.814, 10.054, 6.623], [3.234, 9.236, 8.147], [1.668, 6.007, 4.624], [2.607, 0.821, 3.272], [0.656, 7.42, 0.624], [0.299, 9.47, 2.732], [3.017, 9.566, 1.261], [2.288, 2.062, 0.723], [10.323, 3.957, 4.437], [9.253, 4.738, 1.582], [7.737, 2.46, 2.242], [9.967, 0.164, 7.888], [7.813, 10.573, 3.668], [6.824, 3.517, 9.988], [10.317, 9.084, 5.466], [2.573, 6.159, 7.278], [10.571, 4.437, 7.248], [6.099, 4.643, 7.332], [5.255, 7.815, 7.09], [6.394, 5.487, 1.902], [1.333, 4.617, 1.801], [5.158, 0.654, 2.146], [8.301, 7.675, 1.232], [0.063, 7.606, 7.916], [7.329, 7.816, 4.684], [10.404, 1.403, 2.386], [3.944, 4.456, 10.771], [0.458, 10.338, 10.713], [5.681, 2.784, 4.686], [8.718, 8.579, 9.373], [5.581, 8.685, 1.98], [5.57, 9.503, 9.803], [4.036, 3.813, 2.772]], "Zn": [[4.364, 9.78, 3.038], [8.914, 4.266, 5.761], [4.7, 10.413, 0.442], [0.846, 0.401, 6.972], [3.795, 1.99, 2.195], [7.23, 3.941, 1.113], [5.889, 4.545, 3.547], [8.777, 3.741, 9.747], [0.003, 0.897, 9.519], [5.337, 6.987, 1.134], [0.999, 3.455, 8.382], [9.545, 9.048, 7.608], [7.416, 9.953, 9.753], [6.491, 1.397, 3.356], [1.016, 4.506, 5.739], [5.617, 4.931, 9.215], [1.91, 7.857, 8.15], [10.63, 5.693, 0.346], [7.758, 7.056, 10.125], [3.321, 1.97, 7.349], [7.305, 9.37, 2.003], [9.494, 3.124, 2.945], [2.774, 5.409, 9.161], [0.349, 5.308, 3.251], [0.692, 3.226, 0.597], [9.172, 7.501, 5.363], [8.919, 1.312, 1.049], [3.885, 3.817, 4.75]]}}, "structure_relaxed_by_dft": {"cubic_cell_side_angstrom": 10.671, "positions_angstrom": {"Ga": [[9.971, 6.017, 8.128], [2.906, 4.835, 1.597], [4.756, 7.988, 8.785], [3.199, 2.631, 9.979], [3.88, 7.104, 5.852], [1.138, 2.142, 4.719], [6.231, 2.783, 6.241], [5.882, 1.701, 9.014], [7.026, 9.342, 5.042], [2.367, 7.764, 0.618], [8.504, 0.762, 7.222]], "In": [[4.077, 10.391, 6.355], [1.249, 7.933, 3.889], [9.826, 10.582, 3.732], [6.756, 6.106, 6.067], [8.127, 6.158, 2.86], [9.86, 8.742, 0.512], [1.481, 0.156, 1.628]], "O": [[8.847, 5.467, 9.533], [10.039, 6.705, 3.669], [3.788, 3.721, 8.338], [8.255, 10.206, 0.735], [5.188, 1.536, 7.233], [3.091, 7.319, 9.62], [1.756, 2.105, 8.769], [3.284, 6.619, 1.781], [7.555, 0.923, 8.874], [4.504, 1.306, 10.104], [0.792, 5.189, 9.281], [3.166, 8.476, 4.724], [2.338, 0.786, 6.249], [2.173, 3.425, 5.645], [8.047, 2.308, 6.388], [8.617, 6.703, 6.913], [7.728, 4.798, 4.526], [9.89, 2.465, 10.055], [10.371, 1.112, 5.305], [5.384, 10.095, 4.846], [4.839, 5.743, 4.94], [5.702, 6.491, 9.801], [7.919, 9.786, 6.577], [3.458, 9.119, 7.798], [1.819, 5.941, 4.433], [2.033, 1.144, 3.461], [0.607, 7.236, 0.653], [0.272, 9.292, 2.536], [2.97, 9.359, 1.374], [2.268, 1.994, 0.852], [10.429, 3.463, 4.169], [8.968, 4.589, 1.546], [7.479, 2.27, 2.022], [10.094, 0.02, 7.832], [7.767, 10.338, 3.598], [6.558, 3.344, 9.842], [10.631, 9.003, 5.232], [2.682, 6.3, 7.064], [10.342, 4.453, 7.0], [6.374, 4.373, 7.181], [5.361, 7.476, 7.01], [6.246, 5.352, 2.043], [1.07, 4.531, 1.648], [4.803, 0.514, 2.319], [8.217, 7.516, 1.289], [0.183, 7.62, 7.802], [7.431, 7.609, 4.562], [10.198, 1.421, 2.086], [3.539, 4.368, 10.647], [0.628, 10.108, 10.529], [5.702, 2.61, 4.506], [8.608, 8.372, 9.418], [5.503, 8.499, 1.98], [5.521, 9.358, 9.753], [3.799, 3.839, 2.873]], "Zn": [[4.287, 9.337, 3.225], [9.081, 3.787, 5.608], [4.629, 10.246, 0.566], [0.722, 10.425, 6.37], [3.578, 1.958, 2.561], [6.941, 3.871, 1.05], [5.781, 4.358, 3.659], [8.42, 3.604, 9.467], [0.452, 0.768, 9.265], [5.192, 6.782, 1.183], [0.44, 3.449, 8.551], [9.261, 8.73, 7.653], [7.351, 9.805, 9.682], [6.356, 1.184, 3.282], [1.323, 5.195, 6.224], [5.421, 4.745, 8.875], [1.954, 7.998, 8.067], [10.416, 5.503, 0.372], [7.583, 6.869, 10.126], [3.028, 2.416, 7.138], [7.236, 9.156, 1.995], [9.085, 3.053, 2.83], [2.745, 5.387, 9.019], [0.387, 5.099, 3.365], [0.494, 2.819, 0.98], [9.374, 7.465, 5.322], [8.713, 1.343, 0.711], [3.313, 4.587, 4.584]]}}, "run_times": ["melt and quench on the learned potential PET-MAD-S 1.6 (with VASP's single points, to correct its pressure), 6 runs (101 atoms): 1,813 to 3,411 s each on 16 vCPUs (AMD EPYC, Intel Xeon).", "r²SCAN+rVV10 relaxation in VASP, 6 runs (101 atoms): 683 to 6,403 s each on 16 vCPUs (AMD EPYC, Intel Xeon).", "r²SCAN response to a field in VASP, 4 runs (101 atoms): 3,113 to 3,435 s each on 16 vCPUs (AMD EPYC).", "r²SCAN+rVV10 force constants in VASP, 4 runs (101 atoms): 1,655 to 4,510 s each on 16 vCPUs (AMD EPYC, Intel Xeon).", "r²SCAN+rVV10 elastic constants in VASP, 6 runs (101 atoms): 2,160 to 6,350 s each on 16 vCPUs (AMD EPYC, Intel Xeon).", "HSE06 levels in VASP, 4 runs (101 atoms): 425 to 596 s each on 16 vCPUs (AMD EPYC, Intel Xeon).", "r²SCAN optical spectrum in VASP, 4 runs (101 atoms): 1,478 to 3,690 s each on 16 vCPUs (AMD EPYC, Intel Xeon)."]}